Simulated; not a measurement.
{"formula": "LaBN2", "space_group": "P-1", "property": "shifts of the vibrations at Γ with pressure", "method": {"name": "harmonic modes at Γ, from force constants by perturbation theory in r²SCAN, in cells with 2% less and more volume, with the shape and atoms relaxed", "program": "The DFT code, with our own scripts for the modes and their slopes", "known_error": "In our tests on 14 insulators without moments, half of 62 measured slopes, all under 10 cm⁻¹ per GPa, were met within 0.4, and nine in ten within 1.1."}, "notes": ["A Grüneisen parameter is −d ln ν/d ln V, and a slope is that times the frequency over the bulk modulus, both at zero pressure and 0 K.", "In our tests, two codes' Grüneisen parameters differed by up to 0.15 for lines above 170 cm⁻¹, and mostly by up to 0.4 for those from 90 to 150, and none under 90 was compared. For a line near 90 cm⁻¹ that pressure softens fast, they were −5.9 and −4.4.", "Polar modes are taken at their transverse frequencies.", "The cell's angles change too, so the axes' changes needn't add up to the volume's.", "The remaining notes are on the crystal's structure and ground state.", "The gap in r²SCAN is typically 20 to 30% too narrow, by our tests."], "structure": {"cell": {"a": 6.613, "b": 6.929, "c": 7.817, "alpha": 105.95, "beta": 90.6, "gamma": 115.89}, "sites": [["La", "2i", 0.0332, 0.2826, 0.0782], ["La", "2i", 0.0394, 0.2852, 0.5627], ["La", "2i", 0.4436, 0.1629, 0.7979], ["B", "2i", 0.2342, 0.0809, 0.2744], ["B", "2i", 0.3984, 0.7095, 0.8269], ["B", "2i", 0.3987, 0.7215, 0.5143], ["N", "2i", 0.0125, 0.0169, 0.7516], ["N", "2i", 0.2625, 0.5909, 0.3402], ["N", "2i", 0.2665, 0.5548, 0.9212], ["N", "2i", 0.2723, 0.7149, 0.6709], ["N", "2i", 0.3535, 0.1401, 0.4559], ["N", "2i", 0.356, 0.1314, 0.1218]], "relaxed_in": "r²SCAN", "starting_structure": "a measured one from the Crystallography Open Database"}, "values": {"highest_mode_slope_cm-1_per_GPa": 4.1, "highest_mode_gruneisen_parameter": 0.4, "least_gruneisen_parameter_of_modes_from_50_cm-1": -0.12, "modes": [{"frequency_cm-1": 71, "symmetry": "Ag", "allowed_in": "Raman", "gruneisen_parameter": 1.5, "slope_cm-1_per_GPa": 0.9, "kinetic_energy_and_motion": "La 97%"}, {"frequency_cm-1": 94, "symmetry": "Au", "allowed_in": "infrared", "gruneisen_parameter": 2.7, "slope_cm-1_per_GPa": 2.1, "kinetic_energy_and_motion": "La 92%"}, {"frequency_cm-1": 96, "symmetry": "Ag", "allowed_in": "Raman", "gruneisen_parameter": 2.5, "slope_cm-1_per_GPa": 2.0, "kinetic_energy_and_motion": "La 87%"}, {"frequency_cm-1": 107, "symmetry": "Au", "allowed_in": "infrared", "gruneisen_parameter": 0.7, "slope_cm-1_per_GPa": 0.6, "kinetic_energy_and_motion": "La 94%"}, {"frequency_cm-1": 109, "symmetry": "Ag", "allowed_in": "Raman", "gruneisen_parameter": 2.5, "slope_cm-1_per_GPa": 2.3, "kinetic_energy_and_motion": "La 97%"}, {"frequency_cm-1": 112, "symmetry": "Ag", "allowed_in": "Raman", "gruneisen_parameter": 1.4, "slope_cm-1_per_GPa": 1.3, "kinetic_energy_and_motion": "La 95%"}, {"frequency_cm-1": 116, "symmetry": "Au", "allowed_in": "infrared", "gruneisen_parameter": 1.5, "slope_cm-1_per_GPa": 1.5, "kinetic_energy_and_motion": "La 98%"}, {"frequency_cm-1": 120, "symmetry": "Ag", "allowed_in": "Raman", "gruneisen_parameter": 1.8, "slope_cm-1_per_GPa": 1.8, "kinetic_energy_and_motion": "La 95%"}, {"frequency_cm-1": 128, "symmetry": "Au", "allowed_in": "infrared", "gruneisen_parameter": 2.0, "slope_cm-1_per_GPa": 2.1, "kinetic_energy_and_motion": "La 91%"}, {"frequency_cm-1": 131, "symmetry": "Ag", "allowed_in": "Raman", "gruneisen_parameter": 1.6, "slope_cm-1_per_GPa": 1.8, "kinetic_energy_and_motion": "La 92%"}, {"frequency_cm-1": 141, "symmetry": "Ag", "allowed_in": "Raman", "gruneisen_parameter": 1.7, "slope_cm-1_per_GPa": 2.0, "kinetic_energy_and_motion": "La 95%"}, {"frequency_cm-1": 153, "symmetry": "Au", "allowed_in": "infrared", "gruneisen_parameter": 2.2, "slope_cm-1_per_GPa": 2.9, "kinetic_energy_and_motion": "La 83%"}, {"frequency_cm-1": 169, "symmetry": "Ag", "allowed_in": "Raman", "gruneisen_parameter": 1.6, "slope_cm-1_per_GPa": 2.2, "kinetic_energy_and_motion": "La 94%"}, {"frequency_cm-1": 172, "symmetry": "Au", "allowed_in": "infrared", "gruneisen_parameter": 2.32, "slope_cm-1_per_GPa": 3.3, "kinetic_energy_and_motion": "La 45%, N 44%"}, {"frequency_cm-1": 193, "symmetry": "Au", "allowed_in": "infrared", "gruneisen_parameter": 1.52, "slope_cm-1_per_GPa": 2.5, "kinetic_energy_and_motion": "La 56%, N 36%"}, {"frequency_cm-1": 199, "symmetry": "Ag", "allowed_in": "Raman", "gruneisen_parameter": 1.02, "slope_cm-1_per_GPa": 1.7, "kinetic_energy_and_motion": "La 85%"}, {"frequency_cm-1": 200, "symmetry": "Au", "allowed_in": "infrared", "gruneisen_parameter": 1.45, "slope_cm-1_per_GPa": 2.4, "kinetic_energy_and_motion": "N 54%, La 34%"}, {"frequency_cm-1": 215, "symmetry": "Ag", "allowed_in": "Raman", "gruneisen_parameter": 1.55, "slope_cm-1_per_GPa": 2.8, "kinetic_energy_and_motion": "N 64%, B 18%, La 18%"}, {"frequency_cm-1": 231, "symmetry": "Ag", "allowed_in": "Raman", "gruneisen_parameter": 1.28, "slope_cm-1_per_GPa": 2.5, "kinetic_energy_and_motion": "N 80%"}, {"frequency_cm-1": 238, "symmetry": "Au", "allowed_in": "infrared", "gruneisen_parameter": 1.94, "slope_cm-1_per_GPa": 3.9, "kinetic_energy_and_motion": "N 66%, La 19%, B 15%; stretches La–N"}, {"frequency_cm-1": 240, "symmetry": "Ag", "allowed_in": "Raman", "gruneisen_parameter": 1.79, "slope_cm-1_per_GPa": 3.6, "kinetic_energy_and_motion": "N 70%, B 18%; stretches La–N"}, {"frequency_cm-1": 245, "symmetry": "Au", "allowed_in": "infrared", "gruneisen_parameter": 1.97, "slope_cm-1_per_GPa": 4.0, "kinetic_energy_and_motion": "N 56%, La 29%; shifts B₃N₆ groups"}, {"frequency_cm-1": 255, "symmetry": "Ag", "allowed_in": "Raman", "gruneisen_parameter": 1.18, "slope_cm-1_per_GPa": 2.5, "kinetic_energy_and_motion": "N 86%; stretches La–N"}, {"frequency_cm-1": 260, "symmetry": "Au", "allowed_in": "infrared", "gruneisen_parameter": 1.16, "slope_cm-1_per_GPa": 2.5, "kinetic_energy_and_motion": "N 76%; stretches La–N"}, {"frequency_cm-1": 265, "symmetry": "Ag", "allowed_in": "Raman", "gruneisen_parameter": 1.3, "slope_cm-1_per_GPa": 2.9, "kinetic_energy_and_motion": "N 85%; stretches La–N"}, {"frequency_cm-1": 283, "symmetry": "Au", "allowed_in": "infrared", "gruneisen_parameter": 1.6, "slope_cm-1_per_GPa": 3.8, "kinetic_energy_and_motion": "N 90%; stretches La–N"}, {"frequency_cm-1": 286, "symmetry": "Ag", "allowed_in": "Raman", "gruneisen_parameter": 1.5, "slope_cm-1_per_GPa": 3.6, "kinetic_energy_and_motion": "N 75%, B 23%; shifts B₃N₆ groups"}, {"frequency_cm-1": 304, "symmetry": "Au", "allowed_in": "infrared", "gruneisen_parameter": 1.22, "slope_cm-1_per_GPa": 3.1, "kinetic_energy_and_motion": "N 96%; bends B₃N₆ groups"}, {"frequency_cm-1": 306, "symmetry": "Ag", "allowed_in": "Raman", "gruneisen_parameter": 1.79, "slope_cm-1_per_GPa": 4.6, "kinetic_energy_and_motion": "N 84%; stretches La–N"}, {"frequency_cm-1": 314, "symmetry": "Ag", "allowed_in": "Raman", "gruneisen_parameter": 1.36, "slope_cm-1_per_GPa": 3.6, "kinetic_energy_and_motion": "N 87%; bends B₃N₆ groups"}, {"frequency_cm-1": 319, "symmetry": "Ag", "allowed_in": "Raman", "gruneisen_parameter": 1.56, "slope_cm-1_per_GPa": 4.2, "kinetic_energy_and_motion": "N 85%; turns B₃N₆ groups"}, {"frequency_cm-1": 324, "symmetry": "Au", "allowed_in": "infrared", "gruneisen_parameter": 1.26, "slope_cm-1_per_GPa": 3.4, "kinetic_energy_and_motion": "N 92%; bends B₃N₆ groups"}, {"frequency_cm-1": 383, "symmetry": "Au", "allowed_in": "infrared", "gruneisen_parameter": 1.0, "slope_cm-1_per_GPa": 3.2, "kinetic_energy_and_motion": "N 82%, B 18%; turns B₃N₆ groups"}, {"frequency_cm-1": 453, "symmetry": "Ag", "allowed_in": "Raman", "gruneisen_parameter": 0.98, "slope_cm-1_per_GPa": 3.7, "kinetic_energy_and_motion": "N 97%; bends B₃N₆ groups"}, {"frequency_cm-1": 462, "symmetry": "Au", "allowed_in": "infrared", "gruneisen_parameter": 0.97, "slope_cm-1_per_GPa": 3.8, "kinetic_energy_and_motion": "N 95%; bends B₃N₆ groups"}, {"frequency_cm-1": 479, "symmetry": "Ag", "allowed_in": "Raman", "gruneisen_parameter": 0.72, "slope_cm-1_per_GPa": 2.9, "kinetic_energy_and_motion": "N 95%; bends B₃N₆ groups"}, {"frequency_cm-1": 482, "symmetry": "Au", "allowed_in": "infrared", "gruneisen_parameter": 0.73, "slope_cm-1_per_GPa": 3.0, "kinetic_energy_and_motion": "N 95%; bends B₃N₆ groups"}, {"frequency_cm-1": 512, "symmetry": "Au", "allowed_in": "infrared", "gruneisen_parameter": 0.53, "slope_cm-1_per_GPa": 2.3, "kinetic_energy_and_motion": "N 77%, B 22%; bends B₃N₆ groups"}, {"frequency_cm-1": 514, "symmetry": "Ag", "allowed_in": "Raman", "gruneisen_parameter": 0.52, "slope_cm-1_per_GPa": 2.3, "kinetic_energy_and_motion": "N 77%, B 23%; bends B₃N₆ groups"}, {"frequency_cm-1": 521, "symmetry": "Ag", "allowed_in": "Raman", "gruneisen_parameter": 0.52, "slope_cm-1_per_GPa": 2.3, "kinetic_energy_and_motion": "N 80%, B 19%; bends B₃N₆ groups"}, {"frequency_cm-1": 525, "symmetry": "Au", "allowed_in": "infrared", "gruneisen_parameter": 0.48, "slope_cm-1_per_GPa": 2.1, "kinetic_energy_and_motion": "N 76%, B 23%; bends B₃N₆ groups"}, {"frequency_cm-1": 626, "symmetry": "Au", "allowed_in": "infrared", "gruneisen_parameter": 0.35, "slope_cm-1_per_GPa": 1.8, "kinetic_energy_and_motion": "N 70%, B 30%; bends B₃N₆ groups"}, {"frequency_cm-1": 637, "symmetry": "Ag", "allowed_in": "Raman", "gruneisen_parameter": 0.41, "slope_cm-1_per_GPa": 2.2, "kinetic_energy_and_motion": "N 71%, B 29%; bends B₃N₆ groups"}, {"frequency_cm-1": 684, "symmetry": "Au", "allowed_in": "infrared", "gruneisen_parameter": 0.55, "slope_cm-1_per_GPa": 3.2, "kinetic_energy_and_motion": "N 72%, B 28%; bends B₃N₆ groups"}, {"frequency_cm-1": 685, "symmetry": "Ag", "allowed_in": "Raman", "gruneisen_parameter": 0.59, "slope_cm-1_per_GPa": 3.4, "kinetic_energy_and_motion": "N 72%, B 28%; bends B₃N₆ groups"}, {"frequency_cm-1": 698, "symmetry": "Au", "allowed_in": "infrared", "gruneisen_parameter": -0.12, "slope_cm-1_per_GPa": -0.7, "kinetic_energy_and_motion": "B 85%, N 15%; bends B₃N₆ groups"}, {"frequency_cm-1": 704, "symmetry": "Ag", "allowed_in": "Raman", "gruneisen_parameter": -0.1, "slope_cm-1_per_GPa": -0.6, "kinetic_energy_and_motion": "B 84%, N 16%; bends B₃N₆ groups"}, {"frequency_cm-1": 712, "symmetry": "Ag", "allowed_in": "Raman", "gruneisen_parameter": -0.02, "slope_cm-1_per_GPa": -0.1, "kinetic_energy_and_motion": "B 77%, N 23%; bends B₃N₆ groups"}, {"frequency_cm-1": 717, "symmetry": "Au", "allowed_in": "infrared", "gruneisen_parameter": 0.05, "slope_cm-1_per_GPa": 0.3, "kinetic_energy_and_motion": "B 70%, N 30%; bends B₃N₆ groups"}, {"frequency_cm-1": 745, "symmetry": "Au", "allowed_in": "infrared", "gruneisen_parameter": 0.02, "slope_cm-1_per_GPa": 0.1, "kinetic_energy_and_motion": "B 69%, N 31%; bends B₃N₆ groups"}, {"frequency_cm-1": 752, "symmetry": "Ag", "allowed_in": "Raman", "gruneisen_parameter": 0.12, "slope_cm-1_per_GPa": 0.7, "kinetic_energy_and_motion": "B 56%, N 43%; bends B₃N₆ groups"}, {"frequency_cm-1": 800, "symmetry": "Au", "allowed_in": "infrared", "gruneisen_parameter": 0.4, "slope_cm-1_per_GPa": 2.7, "kinetic_energy_and_motion": "N 84%, B 16%; stretches La–N"}, {"frequency_cm-1": 802, "symmetry": "Ag", "allowed_in": "Raman", "gruneisen_parameter": 0.39, "slope_cm-1_per_GPa": 2.6, "kinetic_energy_and_motion": "N 78%, B 22%"}, {"frequency_cm-1": 912, "symmetry": "Ag", "allowed_in": "Raman", "gruneisen_parameter": 0.38, "slope_cm-1_per_GPa": 2.9, "kinetic_energy_and_motion": "N 88%; stretches B–N"}, {"frequency_cm-1": 914, "symmetry": "Au", "allowed_in": "infrared", "gruneisen_parameter": 0.43, "slope_cm-1_per_GPa": 3.3, "kinetic_energy_and_motion": "N 88%; stretches B–N"}, {"frequency_cm-1": 917, "symmetry": "Au", "allowed_in": "infrared", "gruneisen_parameter": 0.45, "slope_cm-1_per_GPa": 3.5, "kinetic_energy_and_motion": "N 83%, B 17%; stretches B–N"}, {"frequency_cm-1": 929, "symmetry": "Ag", "allowed_in": "Raman", "gruneisen_parameter": 0.49, "slope_cm-1_per_GPa": 3.8, "kinetic_energy_and_motion": "N 84%, B 16%; stretches B–N"}, {"frequency_cm-1": 1036, "symmetry": "Au", "allowed_in": "infrared", "gruneisen_parameter": 0.55, "slope_cm-1_per_GPa": 4.7, "kinetic_energy_and_motion": "B 56%, N 44%; stretches B–N antisymmetrically"}, {"frequency_cm-1": 1039, "symmetry": "Ag", "allowed_in": "Raman", "gruneisen_parameter": 0.56, "slope_cm-1_per_GPa": 4.8, "kinetic_energy_and_motion": "B 56%, N 44%; stretches B–N antisymmetrically"}, {"frequency_cm-1": 1105, "symmetry": "Ag", "allowed_in": "Raman", "gruneisen_parameter": 0.55, "slope_cm-1_per_GPa": 5.1, "kinetic_energy_and_motion": "B 72%, N 28%; stretches B–N"}, {"frequency_cm-1": 1106, "symmetry": "Au", "allowed_in": "infrared", "gruneisen_parameter": 0.56, "slope_cm-1_per_GPa": 5.2, "kinetic_energy_and_motion": "B 65%, N 35%; stretches B–N"}, {"frequency_cm-1": 1113, "symmetry": "Ag", "allowed_in": "Raman", "gruneisen_parameter": 0.51, "slope_cm-1_per_GPa": 4.7, "kinetic_energy_and_motion": "B 65%, N 35%; stretches B–N"}, {"frequency_cm-1": 1127, "symmetry": "Au", "allowed_in": "infrared", "gruneisen_parameter": 0.46, "slope_cm-1_per_GPa": 4.4, "kinetic_energy_and_motion": "B 64%, N 36%; stretches B–N"}, {"frequency_cm-1": 1131, "symmetry": "Au", "allowed_in": "infrared", "gruneisen_parameter": 0.57, "slope_cm-1_per_GPa": 5.4, "kinetic_energy_and_motion": "B 66%, N 34%; stretches B–N"}, {"frequency_cm-1": 1139, "symmetry": "Ag", "allowed_in": "Raman", "gruneisen_parameter": 0.5, "slope_cm-1_per_GPa": 4.8, "kinetic_energy_and_motion": "B 59%, N 41%; stretches B–N"}, {"frequency_cm-1": 1144, "symmetry": "Au", "allowed_in": "infrared", "gruneisen_parameter": 0.5, "slope_cm-1_per_GPa": 4.8, "kinetic_energy_and_motion": "B 69%, N 31%; stretches B–N"}, {"frequency_cm-1": 1148, "symmetry": "Ag", "allowed_in": "Raman", "gruneisen_parameter": 0.55, "slope_cm-1_per_GPa": 5.3, "kinetic_energy_and_motion": "B 69%, N 31%; stretches B–N"}, {"frequency_cm-1": 1207, "symmetry": "Ag", "allowed_in": "Raman", "gruneisen_parameter": 0.42, "slope_cm-1_per_GPa": 4.2, "kinetic_energy_and_motion": "B 69%, N 31%; stretches B–N"}, {"frequency_cm-1": 1215, "symmetry": "Au", "allowed_in": "infrared", "gruneisen_parameter": 0.4, "slope_cm-1_per_GPa": 4.1, "kinetic_energy_and_motion": "B 70%, N 30%; stretches B–N"}], "bulk_modulus_GPa": 119, "percent_change_of_axes_for_1_percent_of_volume": {"a": 0.34, "b": 0.59, "c": 0.23}}, "ground_state": {"method": "r²SCAN", "program": "dft", "energy_above_hull_meV_per_atom": 0, "magnetic_order": "none"}, "notes_on_the_results": {"notes": ["A separate calculation of its harmonic spectrum, by frozen waves, found no imaginary mode at its own wavevectors.", "The remaining notes are on the crystal's structure and ground state.", "An estimate puts this formula's other structure higher. It rests on a stored DFT result in the DFT code's r²SCAN+rVV10, shifted by a fit to the scale of the DFT code's r²SCAN. Only the shift depends on a structure that a learned potential relaxed."]}, "run_times": {"this_property": ["r²SCAN relaxation in a fixed cell, 9 runs (24 atoms, 144 k-points): from 18 s (3 steps) to 50 s (6 steps) on 16 vCPUs (AMD EPYC), summing to 5.3 min.", "r²SCAN DFPT Γ-point phonons with their ground state, 3 runs (24 atoms, 48 k-points): 36 to 49 s each on 16 vCPUs (AMD EPYC), summing to 2.1 min.", "Together these used 2.0 vCPU-hours."]}}